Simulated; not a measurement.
{"formula": "Ti3Pd5", "space_group": "Ibam", "property": "relaxed structure and formation energy", "method": {"name": "r²SCAN", "program": "dft", "known_error": "On alloys and other crystals with few anions or none in our tests, it missed measured formation enthalpies by 0.05 eV per atom and volumes by 1.5% on average. Its competing phases and elements may have used any of our builds. Put on one zero, their energies agreed within 0.13 meV per atom in nine of ten, but about one magnetic run in fifty ended in another state."}, "notes": ["A learned potential took the relaxation's first steps, and DFT finished it. No distortion of lower symmetry was looked for, except any that an order of spins or orbitals brings, so the crystal may be unstable against one.", "The hull is built from a list of measured and predicted phases of these elements, in the same method. Most of those were relaxed by a learned potential and then loosely by DFT, which in a few left the potential's cell as it was.", "In our tests the cohesive energies of 22 transition metals missed by 0.4 eV per atom on average, and a compound carries its elements' errors in proportion.", "The states at the Fermi level are averaged over about 0.1 eV.", "A label such as Ti1 counts that element's sites, in the structure's order.", "The formation energy is relative to ω-Ti (lower in r²SCAN than its usual form) and fcc Pd (ferromagnetic in r²SCAN, unlike the real metal; the moments lower that metal by about 10 meV per Pd atom)."], "values": {"formation_energy_eV_per_atom": -0.626, "energy_above_hull_meV_per_atom": 3, "cohesive_energy_eV_per_atom": 4.94, "band_gap_eV": 0.0, "states_at_fermi_level_per_eV_per_atom": 0.67, "unenhanced_sommerfeld_coefficient_mJ_per_K2_per_mol_of_atoms": 1.58, "density_g_per_cm3": 9.2, "volume_Å3_per_atom": 15.24, "magnetic_order": "none", "dimensions_of_bonding": 3, "is_polar": false, "nearest_neighbours_Å": {"Ti–Pd": 2.61}, "neighbours": {"Ti1": "8 Pd (4 at 2.61, 2 at 2.66 and 2 at 2.70 Å) and 4 Ti at 3.07 Å [cuboctahedron]", "Ti2": "10 Pd at 2.63 to 2.84 Å and 2 Ti at 3.07 Å", "Pd1": "6 Ti (2 at 2.70 and 4 at 2.84 Å) and 6 Pd (2 at 2.79 and 4 at 2.83 Å) [distorted cuboctahedron]", "Pd2": "5 Ti (2 at 2.63, 1 at 2.66 and 2 at 2.82 Å) and 7 Pd at 2.71 to 3.09 Å [cuboctahedron]", "Pd3": "6 Ti at 2.61 to 2.78 Å and 6 Pd (2 at 2.82, 2 at 2.83 and 2 at 3.09 Å)"}, "lowest_mixture_of_other_formulas": [{"formula": "Ti2Pd3", "space_group": "Cmcm", "share_of_atoms": 0.625, "formation_energy_eV_per_atom": -0.616, "structure_is_from": "the Materials Project"}, {"formula": "TiPd2", "space_group": "Immm", "share_of_atoms": 0.375, "formation_energy_eV_per_atom": -0.649, "structure_is_from": "the Materials Project"}], "energy_above_that_mixture_meV_per_atom": 3}, "structure": {"cell": {"a": 5.408, "b": 10.898, "c": 8.275}, "sites": [["Ti", "4a", 0, 0, 0.25], ["Ti", "8j", 0.2041, 0.3528, 0], ["Pd", "4b", 0.5, 0, 0.25], ["Pd", "8g", 0, 0.244, 0.25], ["Pd", "8j", 0.2097, 0.1026, 0]], "relaxed_in": "r²SCAN", "before_relaxation": {"source": "a guess, made by putting other elements into another crystal's structure, and relaxing or resizing it with learned potentials", "space_group": "Ibam", "cell": {"a": 5.426, "b": 10.952, "c": 8.236}, "sites": [["Ti", "4a", 0, 0, 0.25], ["Ti", "8j", 0.204, 0.3527, 0], ["Pd", "4b", 0.5, 0, 0.25], ["Pd", "8g", 0, 0.2451, 0.25], ["Pd", "8j", 0.2083, 0.1022, 0]]}}, "notes_on_the_results": {"notes": ["Another structure of this formula, a measured one (COD 1522190) in space group P4/mmm, lies 4 meV per atom below the crystal, which counts as a tie, and has nearly the same volume.", "The relaxed crystal is itself among the listed phases, one built by analogy with a form of Ti₃Pt₅.", "No lower state came from starting with parallel or opposed spins."]}, "run_times": {"relaxation_and_ground_state": ["The learned potential PET-MAD, first guess at the structure, which DFT may not use (16 atoms): 11 s on 4 vCPUs (AMD EPYC).", "r²SCAN single point, 2 runs (16 atoms): 22 s (160 k-points, light settings) and 37 s (45 k-points, spin-polarised) on 4 vCPUs (Intel Xeon).", "r²SCAN single point, 9 runs: from 15 s (16 atoms, 360 k-points) to 68 s (32 atoms, 80 k-points, spin-polarised, light settings) on 16 vCPUs (Intel Xeon), summing to 4.5 min.", "r²SCAN relaxation (16 atoms, 192 k-points, 5 steps): 12 s on 16 vCPUs (AMD EPYC).", "r²SCAN single point with band energies (16 atoms, 192 k-points, bands at 161 k-points): 11 s on 16 vCPUs (AMD EPYC).", "Together these used 83 vCPU-minutes."]}}